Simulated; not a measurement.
{"formula": "Mg2Pd3Au", "space_group": "Cmmm", "property": "Mössbauer parameters", "of": {"nucleus": "197Au"}, "method": {"name": "r²SCAN", "program": "dft", "known_error": "Those of linear gold(I) were 11 to 38% too small, and those of square-planar gold(III) up to 1.9 mm/s off, most of all where the measured one is near zero."}, "notes": ["Spin–orbit coupling is left out, which can move the gradients at and beside Au. In our tests it moved some heavy elements' by next to nothing, and Bi's in Bi₂Se₃ by over half."], "structure": {"cell": {"a": 4.14, "b": 12.428, "c": 3.684}, "sites": [["Mg", "4i", 0, 0.3404, 0], ["Pd", "2c", 0.5, 0, 0.5], ["Pd", "4j", 0, 0.1713, 0.5], ["Au", "2a", 0, 0, 0]], "relaxed_in": "r²SCAN", "starting_structure": "a calculated one from the Alexandria database"}, "values": {"sites": {"Au": {"isomer_shift_mm_per_s": null, "quadrupole_splitting_mm_per_s": 1.1, "Vzz_1e21_V_per_m2": 9.98, "asymmetry": 0.48, "Vzz_axis": "along b"}}}, "ground_state": {"method": "r²SCAN", "program": "dft", "energy_above_hull_meV_per_atom": 0, "magnetic_order": "none"}, "notes_on_the_results": {"notes": ["The parameters are for atoms at rest. Velocities are for the γ ray of 77.3 keV. The splitting has the sign of eQVzz, for the ground level's tabulated quadrupole moment Q of +547 mb (Stone, IAEA, INDC(NDS)-0833, 2021).", "At Au the isomer shift comes out as +2.42 mm/s.", "By Löwdin's projections in the DFT code, Au's d orbitals hold 9.77 electrons, and dxy + dx²−y² − (dxz + dyz)/2 − dz² is −0.01, with z along the axis of Vzz. These counts move charge from anions to cations, so they compare only between sites with like neighbours, and to about 0.03 electron. A positive imbalance makes Vzz more positive, but uneven p orbitals, which aren't counted, often outweigh it.", "The isomer shift is against a source in Pt, from the density at the nucleus by a straight line that is fitted to the measured shifts of 12 sites. It misses those by nearly a fifth of their range, so the shift isn't given as a value."]}, "run_times": {"this_property": ["r²SCAN single point with electric field gradients (6 atoms, 4,200 k-points): 1.8 min on 4 vCPUs (Intel Xeon).", "r²SCAN single point with electric field gradients on a coarser k-mesh as a check (6 atoms, 1,800 k-points): 47 s on 4 vCPUs (Intel Xeon).", "r²SCAN single point (6 atoms, 864 k-points): 27 s on 4 vCPUs (AMD EPYC).", "Together these used 12 vCPU-minutes."]}}